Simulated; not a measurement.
{"formula": "C10H12N4O", "space_group": "P2/c", "property": "band gap", "method": {"name": "HSE06, without phonons or spin–orbit coupling, but for the values that name the coupling", "program": "dft", "known_error": ""}, "notes": ["Coordinates of k are in the reciprocal axes of the conventional cell."], "structure": {"cell": {"a": 11.871, "b": 6.38, "c": 6.63, "beta": 105.06}, "sites": [["C", "4g", 0.1424, 0.0195, 0.0018], ["C", "4g", 0.2298, 0.1584, 0.9718], ["C", "4g", 0.3085, 0.4458, 0.8745], ["C", "4g", 0.3486, 0.1196, -0.0001], ["C", "4g", 0.3981, 0.3009, 0.9392], ["H", "4g", 0.0123, 0.3107, 0.1403], ["H", "4g", 0.1275, 0.4295, 0.8494], ["H", "4g", 0.1669, 0.1449, 0.5312], ["H", "4g", 0.3099, 0.3975, 0.3135], ["H", "4g", 0.3922, -0.0245, 0.0602], ["H", "4g", 0.488, 0.3262, 0.9405], ["O", "2e", 0, 0.4064, 0.25], ["N", "4g", 0.0368, 0.0809, 0.9913], ["N", "4g", 0.208, 0.3592, 0.8956]], "relaxed_in": "r²SCAN+rVV10", "starting_structure": "a measured one from the Crystallography Open Database"}, "values": {"band_gap_eV": 2.42, "gap_type": "indirect", "valence_top_at": "zone-boundary point k = (0.5, 0, 0)", "conduction_bottom_at": "Γ", "least_direct_gap_eV": 2.47, "least_direct_gap_at": "zone-boundary point k = (0.5, 0, 0)", "band_gap_with_spin_orbit_eV": 2.42}, "ground_state": {"method": "r²SCAN+rVV10", "program": "dft", "energy_above_hull_meV_per_atom": 220, "band_gap_eV": 1.82, "magnetic_order": "none"}, "notes_on_the_results": {"notes": ["At their nearest, the two edges' k-points lie 0.27 Å⁻¹ apart.", "Spin–orbit coupling doesn't change the gap in r²SCAN on this structure, and so is taken not to change HSE06's.", "The remaining notes are on the crystal's structure and ground state.", "Its volume ends 8% smaller than in the measured structure from which it began. The calculation leaves out thermal and zero-point expansion."]}, "run_times": {"this_property": ["HSE06 single point with band energies (54 atoms, 24 k-points, bands at 5 k-points): 29 s on 32 vCPUs (AMD EPYC).", "r²SCAN single point, 2 runs (54 atoms): 8 s (24 k-points) and 13 s (90 k-points) on 16 vCPUs (AMD EPYC).", "r²SCAN single point with band energies, 2 runs (54 atoms, 24 k-points): 10 s (bands at 22 k-points) and 23 s (bands at 76 k-points) on 16 vCPUs (AMD EPYC).", "r²SCAN+SOC single point with band energies (54 atoms, 24 k-points, with a search for the band edges over many further k-points): 19 s on 16 vCPUs (AMD EPYC).", "Together these used 35 vCPU-minutes.", "Of these, the runs added for a study of the band edges with spin–orbit coupling (methods run: r²SCAN, r²SCAN+SOC) used 19 vCPU-minutes.", "A calculation may also rest on runs that weren't added for it."]}}